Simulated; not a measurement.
{"formula": "Bi2O3", "space_group": "Pccn", "property": "Bader charges", "method": {"name": "r²SCAN, with Bader's analysis of the density", "program": "our DFT code", "known_error": "In our tests on over 100 crystals, our DFT code's and VASP's mean charges of an element differed by 0.01 e in the median, and by about 0.3 e at most, in perchlorates, where our DFT code's match a calculation with all the electrons."}, "notes": ["Sites are numbered by element in the order of the structure's list, and are given only where an element's atoms differ by 0.05 e or more.", "A Bader charge is not an oxidation state: in a salt it's usually smaller, and in an alloy it also counts how the atoms share the space.", "Our own script averages the atoms' charges, and gives any maximum of the density on a bond between two like atoms of a non-metal or metalloid to those atoms.", "The values leave out spin–orbit coupling."], "values": {"mean_charges_e": {"Bi": 1.85, "O": -1.23}, "charges_of_unlike_sites_e": {"O1": -1.27, "O2": -1.21}, "mean_basin_volumes_Å3": {"Bi": 23.3, "O": 14.8}}, "structure": {"cell": {"a": 5.118, "b": 12.688, "c": 5.601}, "sites": [["Bi", "8e", 0.0418, 0.1261, 0.1823], ["O", "4c", 0.25, 0.25, 0.4902], ["O", "8e", 0.1255, 0.0575, 0.8342]], "relaxed_in": "r²SCAN", "starting_structure": "a measured one from the Crystallography Open Database"}, "ground_state": {"method": "r²SCAN", "program": "our DFT code", "energy_above_hull_meV_per_atom": 0, "magnetic_order": "none"}, "notes_on_the_results": {"notes": ["The remaining notes are on the crystal's structure and ground state.", "Without spin–orbit coupling, a wide gap in r²SCAN of an oxide of Bi is typically within about 10% of the measured edge of absorption."]}, "run_times": {"this_property": ["Our DFT code, r²SCAN single point with Bader charges (20 atoms, 100 k-points): 32 s on 4 vCPUs (Intel Xeon)."]}}